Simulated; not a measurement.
{"formula": "Li2CuPdF6", "space_group": "P1", "property": "relaxed structure and formation energy", "method": {"name": "r²SCAN", "program": "dft", "known_error": "On oxides and halides in our tests, it missed measured formation enthalpies by 0.07 eV per atom and volumes by 1% on average. Its competing phases and elements may have used any of our builds. Put on one zero, their energies agreed within 0.13 meV per atom in nine of ten, but about one magnetic run in fifty ended in another state."}, "notes": ["A learned potential took the relaxation's first steps, and DFT finished it. No distortion of lower symmetry was looked for, except any that an order of spins or orbitals brings, so the crystal may be unstable against one.", "The hull is built from a list of measured and predicted phases of these elements, in the same method. Most of those were relaxed by a learned potential and then loosely by DFT, which in a few left the potential's cell as it was.", "In our tests the cohesive energies of 22 transition metals missed by 0.4 eV per atom on average, and a compound carries its elements' errors in proportion.", "A label such as Li1 counts that element's sites, in the structure's order.", "The formation energy is relative to bcc Li, fcc Cu, fcc Pd (ferromagnetic in r²SCAN, unlike the real metal; the moments lower that metal by about 10 meV per Pd atom) and F₂ molecules.", "Our list of phases has no other structure of this formula, so none was compared.", "Its gap is called direct or indirect in the zone of the magnetic cell, which is twice as large as the crystal's primitive cell and folds its bands.", "r²SCAN can choose the wrong magnetic order, or give one to a crystal that really has none."], "caution": "Some of these results are doubtful; see the notes after them.", "structure": {"cell": {"a": 5.082, "b": 5.159, "c": 5.418, "alpha": 115.2, "beta": 90.15, "gamma": 117.23}, "sites": [["Li", "1a", 0, 0, 0], ["Li", "1a", 0.4832, 0.0201, 0.5045], ["Cu", "1a", 0.7732, 0.5737, 0.3782], ["Pd", "1a", 0.2746, 0.5703, 0.88], ["F", "1a", 0.0127, 0.4162, 0.1569], ["F", "1a", 0.1857, 0.0668, 0.6869], ["F", "1a", 0.355, 0.0573, 0.1796], ["F", "1a", 0.5619, 0.7572, 0.6284], ["F", "1a", 0.7008, 0.7477, 0.1534], ["F", "1a", 0.8486, 0.4363, 0.6375]], "relaxed_in": "r²SCAN", "before_relaxation": {"source": "a calculated one from the Alexandria database", "space_group": "R3", "cell": {"a": 5.246, "c": 14.487}, "sites": [["Li", "3a", 0, 0, 0], ["Li", "3a", 0, 0, 0.4974], ["Cu", "3a", 0, 0, 0.2024], ["Pd", "3a", 0, 0, 0.7012], ["F", "9b", 0.0063, 0.699, 0.1116], ["F", "9b", 0.0145, 0.3429, 0.2746]]}}, "values": {"formation_energy_eV_per_atom": -2.213, "energy_above_hull_meV_per_atom": 29, "cohesive_energy_eV_per_atom": 3.86, "band_gap_eV": 1.29, "gap_is_direct": false, "least_direct_gap_eV": 1.35, "density_g_per_cm3": 4.46, "volume_Å3_per_atom": 11.08, "magnetic_order": "antiferromagnetic", "kind_of_order_is_decided_in_this_method": true, "net_moment_μB_per_formula_unit": 0.0, "dimensions_of_bonding": 3, "is_polar": true, "nearest_neighbours_Å": {"Li–F": 1.86, "Cu–F": 1.91, "Pd–F": 2.16}, "neighbours": {"Li1": "6 F (4 at 1.88 to 2.02 and 2 at 2.42 to 2.45 Å) [LiF₆ octahedron, uneven bonds, angles 67 to 110°]", "Li2": "6 F (4 at 1.86 to 1.99 and 2 at 2.44 to 2.67 Å) [LiF₆ octahedron, uneven bonds, angles 74 to 111°]", "Cu": "6 F (2 at 1.91, 2 at 1.93 and 2 at 2.27 Å) [CuF₆ octahedron, uneven bonds, angles 82 to 101°]", "Pd": "6 F (1 at 2.16, 2 at 2.17 and 3 at 2.18 Å) [PdF₆ octahedron, angles 81 to 101°]", "F1, F4, F5 and F6": "2 Li (1 at 1.90 to 1.95 and 1 at 2.42 to 2.67 Å), 1 Cu at 1.91 to 1.93 Å and 1 Pd at 2.17 to 2.18 Å", "F2 and F3": "2 Li at 1.86 to 2.02 Å, 1 Pd at 2.16 to 2.17 Å and 1 Cu at 2.27 Å"}, "shortest_distances_of_other_pairs_Å": {"Li–Cu": 2.94, "Li–Pd": 2.98, "Li–Li": 3.61, "Cu–Pd": 3.69}, "lowest_mixture_of_other_formulas": [{"formula": "LiF", "space_group": "Fm-3m", "share_of_atoms": 0.4, "formation_energy_eV_per_atom": -3.171, "structure_is_from": "the Materials Project"}, {"formula": "CuF2", "space_group": "P2_1/c", "share_of_atoms": 0.3, "formation_energy_eV_per_atom": -1.833, "structure_is_from": "the Materials Project"}, {"formula": "PdF2", "space_group": "Pa-3", "share_of_atoms": 0.3, "formation_energy_eV_per_atom": -1.412, "structure_is_from": "the Materials Project"}], "energy_above_that_mixture_meV_per_atom": 29}, "notes_on_the_results": {"notes": ["The crystal's relaxation began in space group R3 with 10 atoms in the primitive cell, and didn't keep that symmetry.", "Through its 6 F, Li1 shares a face with 1 Cu, edges with 3 Pd, and corners with 6 Li (Li–F–Li 119 to 140°) and 3 Cu. Through its 6 F, Li2 shares a face with 1 Pd, edges with 3 Cu, and corners with 6 Li (Li–F–Li 119 to 140°) and 3 Pd. Through its 6 F, Cu shares a face with 1 Li, edges with 3 Li, and corners with 3 Li and 6 Pd. Through its 6 F, Pd shares a face with 1 Li, edges with 3 Li, and corners with 3 Li and 6 Cu.", "The PdF₂ in the mixture lies 2 meV per atom below its usual form, which is in space group P4_2/mnm (COD 2310524).", "Without a U, the gap in r²SCAN of a compound with moments on an open d shell can be several times too narrow."]}, "run_times": {"relaxation_and_ground_state": ["The learned potential PET-MAD, first guess at the structure, which DFT may not use (10 atoms): 7 s on 4 vCPUs (AMD EPYC).", "r²SCAN single point, 2 runs (10 atoms, spin-polarised): 16 s (100 k-points, light settings) and 20 s (98 k-points) on 4 vCPUs (Intel Xeon).", "r²SCAN single point, 2 runs (20 atoms, 98 k-points, spin-polarised, light settings): 7 to 8 s each on 16 vCPUs (Intel Xeon).", "r²SCAN relaxation, 10 runs (spin-polarised): from 13 s (10 atoms, 180 k-points, 2 steps) to 2.8 min (40 atoms, 50 k-points, 10 steps) on 16 vCPUs, summing to 8.2 min.", "r²SCAN single point, 9 runs (10 atoms, light settings): from 8 s (196 k-points) to 25 s (100 k-points, spin-polarised) on 4 vCPUs (Intel Xeon), summing to 2.7 min.", "r²SCAN single point, 14 runs (spin-polarised): from 12 s (20 atoms, 100 k-points, light settings) to 59 s (40 atoms, 64 k-points, light settings) on 16 vCPUs, summing to 7.0 min.", "r²SCAN single point with band energies, 3 runs (20 atoms, 168 k-points, spin-polarised): from 28 s (bands at 15 k-points) to 51 s (bands at 154 k-points) on 16 vCPUs (Intel Xeon), summing to 2.0 min.", "Together these used 4.9 vCPU-hours."]}}